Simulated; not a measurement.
{"formula": "Tb", "space_group": "P6_3/mmc", "property": "magnetic moments under pressure", "method": {"name": "r²SCAN, from cells of slightly less and more volume with the shape and atoms relaxed, at 0 K", "program": "our DFT code", "known_error": "In our tests of r²SCAN on three strongly magnetic metals, the net moment's fall with pressure was within 12% of the measured one in two of them, but three times too small in YFe₂, and in 29 crystals whose d ln m/d ln V was 1 or more, another meta-GGA found no magnetic order in half, and typically differed by a factor of two in the rest; none of those tests used our PAW files with 4f in the core."}, "notes": ["The remaining notes are on the crystal's structure and ground state.", "Tb is calculated as trivalent, with its 4f electrons held in the core, so their moment and levels are left out. Its PAW file is pslibrary's, regenerated with an added f projector that was set by agreement with VASP."], "caution": "The crystal's structure or ground state is in some doubt; see the notes after the results.", "structure": {"cell": {"a": 3.632, "c": 5.721}, "sites": [["Tb", "2c", "1/3", "2/3", 0.25]], "relaxed_in": "r²SCAN", "starting_structure": "a measured one from the Crystallography Open Database"}, "values": {"log_moment_slope_with_log_volume": 0.87, "hydrostatic_bulk_modulus_GPa": 40.7}, "measured": ["The measured bulk modulus is 38.7 GPa (quoted by Wikipedia).", "Crystals usually soften as they warm, so a modulus that is measured at room temperature tends to lie below the true one at 0 K.", "Measured: bulk modulus 39.9 GPa.", "Measured: bulk modulus 38.7 GPa (α, 298 K).", "Measured: bulk modulus 39.9 GPa (298 K, isothermal)."], "ground_state": {"method": "r²SCAN", "program": "our DFT code", "energy_above_hull_meV_per_atom": 0, "magnetic_order_without_4f_moments": "antiferromagnetic", "kind_of_order_is_decided_in_this_method": false}, "notes_on_the_results": {"notes": ["With 2% less and more volume (steps of 0.02 in ln V), and the shape and atoms relaxed, in the same magnetic order, the pressure changes by +0.84 and −0.79 GPa, which is a bulk modulus of 40.7 GPa. Each 1% of volume changes a by 0.32% and c by 0.36%.", "The integral of the spin density's size, which is 0.50 μB per atom, changes by −1.79% when squeezed and by +1.71% when stretched, so d ln m/d ln V is 0.87.", "The remaining notes are on the crystal's structure and ground state.", "The magnetic order is undecided, since the lowest states are too close to rank with confidence. DFT often gives a metal weak moments, outside its 4f shells, that the real one lacks, so this one's may not be real. In the real crystal, ordered 4f spins can induce such weak moments, and set their order."]}, "run_times": {"this_property": ["Our DFT code, r²SCAN relaxation in a fixed cell, 5 runs (4 atoms, 1,800 k-points, spin-polarised): from 21 s (2 steps) to 31 s (1 step) on 16 vCPUs (AMD EPYC), summing to 2.2 min."]}}